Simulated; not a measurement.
{"material": "amorphous SiO₂/largely crystalline HfO₂ with an oxide layer of 75% W and 25% Pb", "family": "dipole layers between amorphous silica and largely crystalline hafnia", "design": {"dopant": "Pb", "codopant": "W", "share": 75}, "added_cations_1e14_per_cm2": {"Pb": 1.81, "W": 5.44}, "method": "Learned potentials made this structure. NEP89 quenched the two films, and PET-MAD relaxed them, and then, with every mass set to 25 u, melted the middle of the stack at 5000 K, held it at 3200 K for 4.5 ps, cooled it to 1400 K in 9 ps and then to 100 K, and relaxed it. r²SCAN at 500 eV (PAW, Γ point, dipole correction) then relaxed it for up to 12 steps, towards 0.12 eV/Å. Atoms tagged 0 stayed where the potentials put them, and those tagged 2 moved as one body. The undoped stacks' and crystalline oxides' values were calculated beforehand in the DFT code, with the same PAW files. A threshold shift is the vacuum step of a blank, which is the same stack with a layer of HfO₂, less this stack's.", "check_against_measurements": "This method missed its check: for six elements, differences between mean shifts were 0.32 V off, where 0.25 was allowed and predicting no change gives 0.44. That supports a large change's direction, and not its size. The other quantities are unchecked. No measured shift was compared for Pb. No measured shift was compared for W.", "limits": "There is no silicon channel, gate metal or fixed charge, and the layer was put at the interface by hand. The potentials have no explicit long-range electrostatics. PET-MAD's energies favour large dipoles more than r²SCAN's do, so it probably exaggerates differences between layers. The slab's free faces can set its gap. The melt's height is fixed by an assumed volume for each oxide, which the added thickness mostly repeats.", "note": "This is one small glass. Its step scatters from glass to glass by 0.6 to 1.2 V, depending on the layer, so only the mean of many is a prediction. A state's shares are as the DFT code divides it among the atoms, and another division would give other shares.", "zero_of_the_shifts": "The blank only adds HfO₂ to HfO₂, which should shift nothing, yet its vacuum step lies 0.26 ± 0.05 V from that of the stack with no layer, for an unknown cause. So the zero of these shifts is unsure by about that much, and those from the blank were mostly more negative than the measured ones.", "threshold_shift_of_all_cells_V": {"mean": -0.523, "standard_error": 0.065, "cells": 128, "mean_from_the_stack_with_no_layer": -0.258}, "r2SCAN": {"vacuum_step_hafnia_less_silica_eV": -0.356, "slab_gap_eV": 2.516, "highest_filled_state_shares": {"O": 0.95, "Si": 0.0, "Hf": 0.05, "W": 0.0, "Pb": 0.0}, "lowest_empty_state_shares": {"O": 0.37, "Si": 0.03, "Hf": 0.0, "W": 0.59, "Pb": 0.01}, "threshold_shift_V": -1.321, "largest_force_left_eV_per_angstrom": 0.078, "dopants": {"Pb": {"effective_coordination_number": 3.77, "oxygen_bond_angstrom": 2.354, "share_of_its_oxygens_on_Si": 0.12, "share_of_its_oxygens_on_Hf": 0.38}, "W": {"effective_coordination_number": 4.72, "oxygen_bond_angstrom": 1.857, "share_of_its_oxygens_on_Si": 0.26, "share_of_its_oxygens_on_Hf": 0.41}}, "Si_O_Si_bridges": 44, "oxygens_on_one_Si": 8, "O_O_bonds": 0}, "structure_from_the_learned_potentials": {"cell_angstrom": [10.5, 10.5, 31.0], "elements": "O O O O Si O O Si Si Si O O Si O O O O Si Si O O O O O Si Si O Si O O O O O Si Si Si O Si Si Si Si O O O O O O Si O O O O O O O O O O Si Si Si O O Si O O Si O O O Si O O O Hf O O Hf O O O Hf O O Hf O Hf Hf O O O O Hf Hf Hf O O O Hf Hf O O O O O O O Hf Hf Hf Hf O O Hf Hf O O O O Hf O O Hf Hf O Hf O Hf O O O Hf O O O O O O Hf O O O O O O O O O W O Pb O O W O W O O W O O O O O O W O O O Pb O W", "tags": "0100101111100111011011101001101010000000011100100110101000010000011011102121121212222122211211122112222222111111122211111211211212121212222212111111111111111111111111111111", "positions_angstrom": [[6.782, 2.084, 7.721], [9.712, 9.579, 13.103], [2.41, 1.189, 8.518], [6.141, 0.869, 5.482], [10.194, 8.314, 12.261], [6.708, 7.78, 6.75], [5.296, 7.361, 12.437], [10.473, 2.05, 11.114], [10.111, 5.021, 9.986], [6.448, 8.485, 12.233], [2.469, 3.327, 12.562], [4.824, 8.987, 5.602], [7.979, 6.825, 7.168], [4.838, 2.063, 12.182], [5.084, 5.905, 10.111], [9.706, 8.224, 10.731], [10.348, 5.186, 8.403], [2.378, 0.425, 9.94], [8.465, 7.38, 10.095], [9.706, 1.882, 8.124], [1.392, 1.32, 10.855], [6.538, 5.49, 17.896], [8.716, 5.783, 10.376], [5.014, 4.557, 7.918], [5.16, 0.712, 11.29], [10.426, 5.354, 6.788], [1.465, 5.712, 6.336], [1.643, 6.411, 12.065], [2.028, 9.38, 9.607], [2.702, 5.34, 8.614], [0.724, 5.706, 10.945], [10.083, 3.88, 6.231], [10.163, 3.457, 10.374], [9.359, 0.531, 8.958], [7.016, 2.098, 6.108], [4.957, 0.007, 6.21], [5.346, 5.989, 5.66], [6.513, 0.741, 8.578], [1.21, 9.049, 8.242], [5.143, 7.518, 6.27], [9.977, 2.309, 6.577], [7.169, 8.009, 10.837], [9.513, 7.097, 13.176], [1.266, 7.963, 12.295], [9.336, 6.486, 6.292], [7.905, 10.429, 8.597], [3.747, 0.272, 10.723], [2.366, 6.455, 7.487], [0.948, 1.643, 6.242], [5.828, 9.988, 12.081], [6.11, 1.168, 10.074], [7.331, 5.355, 7.357], [10.467, 8.528, 15.382], [8.602, 1.874, 5.768], [3.809, 3.628, 10.234], [1.222, 7.476, 8.032], [6.362, 3.542, 5.708], [3.753, 7.246, 7.133], [2.174, 0.802, 6.922], [4.694, 6.106, 11.683], [5.979, 4.816, 6.638], [10.334, 9.829, 8.517], [5.356, 10.391, 7.807], [4.13, 4.898, 9.235], [1.809, 9.721, 6.894], [3.124, 6.353, 11.535], [3.91, 3.379, 11.842], [3.577, 0.885, 6.102], [9.399, 0.976, 10.527], [4.833, 4.628, 12.44], [8.721, 5.891, 13.986], [8.545, 7.534, 8.488], [7.708, 5.543, 23.692], [6.432, 10.318, 18.178], [2.456, 6.662, 23.989], [4.137, 6.299, 19.87], [4.255, 1.129, 20.053], [9.458, 1.411, 23.99], [10.47, 9.946, 20.832], [7.706, 8.069, 23.5], [1.396, 3.188, 15.134], [4.206, 4.078, 25.089], [4.198, 2.822, 23.506], [5.956, 8.035, 25.452], [2.456, 1.413, 23.99], [2.757, 3.8, 20.775], [5.958, 6.661, 23.984], [4.205, 9.328, 25.087], [2.459, 5.228, 25.518], [1.616, 1.292, 19.688], [5.733, 7.812, 17.334], [0.703, 8.069, 23.502], [7.626, 8.089, 21.363], [9.371, 0.732, 19.839], [4.172, 2.571, 21.412], [5.959, 5.227, 25.512], [0.704, 2.819, 23.507], [5.766, 9.226, 21.524], [7.668, 7.109, 17.556], [5.957, 1.411, 23.988], [9.457, 2.784, 25.46], [2.454, 8.035, 25.458], [5.956, 10.475, 25.515], [2.457, 10.477, 25.516], [4.206, 0.296, 23.696], [7.706, 2.819, 23.504], [6.056, 4.212, 15.647], [9.831, 4.592, 19.02], [7.567, 2.969, 21.379], [0.889, 2.734, 21.209], [4.172, 7.986, 21.155], [10.111, 2.629, 19.507], [1.488, 9.447, 18.367], [0.706, 9.324, 25.087], [7.707, 9.323, 25.085], [9.457, 10.474, 25.517], [1.54, 5.564, 13.455], [8.944, 0.534, 17.792], [5.996, 6.719, 21.76], [6.045, 0.18, 20.177], [9.439, 7.284, 21.805], [7.707, 0.294, 23.698], [2.127, 5.58, 20.068], [6.067, 5.495, 19.981], [9.456, 8.032, 25.455], [0.743, 8.265, 21.363], [7.504, 1.698, 19.864], [7.708, 4.077, 25.085], [6.028, 1.526, 21.893], [9.455, 5.226, 25.514], [8.094, 8.84, 16.574], [0.707, 4.076, 25.091], [2.443, 1.632, 22.004], [5.955, 2.786, 25.456], [4.384, 9.101, 19.244], [0.707, 0.292, 23.697], [0.708, 5.541, 23.698], [2.455, 2.786, 25.462], [9.458, 6.66, 23.985], [4.198, 8.071, 23.502], [9.441, 1.859, 21.792], [4.206, 5.545, 23.697], [5.727, 10.077, 15.851], [1.036, 7.251, 19.705], [8.014, 4.603, 20.273], [9.768, 4.627, 14.183], [8.365, 0.073, 15.021], [5.569, 3.356, 18.584], [7.521, 0.254, 16.736], [3.625, 0.323, 17.684], [1.093, 7.314, 17.276], [8.387, 6.765, 15.341], [1.246, 4.942, 18.404], [6.687, 3.694, 17.255], [2.623, 9.358, 20.934], [4.678, 9.251, 17.104], [10.444, 2.441, 12.706], [7.966, 9.777, 20.377], [2.671, 10.413, 19.234], [8.466, 3.767, 17.562], [7.331, 8.482, 13.553], [7.471, 5.323, 13.207], [6.932, 1.941, 16.425], [5.718, 3.985, 21.294], [2.461, 6.877, 21.858], [0.903, 3.79, 13.649], [9.416, 6.357, 18.041], [0.365, 4.682, 20.873], [7.237, 7.224, 19.576], [6.793, 3.335, 13.718], [3.341, 8.474, 16.331], [8.874, 8.762, 14.725]]}, "structure_after_r2SCAN": {"cell_angstrom": [10.5, 10.5, 31.0], "elements": "O O O O Si O O Si Si Si O O Si O O O O Si Si O O O O O Si Si O Si O O O O O Si Si Si O Si Si Si Si O O O O O O Si O O O O O O O O O O Si Si Si O O Si O O Si O O O Si O O O Hf O O Hf O O O Hf O O Hf O Hf Hf O O O O Hf Hf Hf O O O Hf Hf O O O O O O O Hf Hf Hf Hf O O Hf Hf O O O O Hf O O Hf Hf O Hf O Hf O O O Hf O O O O O O Hf O O O O O O O O O W O Pb O O W O W O O W O O O O O O W O O O Pb O W", "tags": "0100101111100111011011101001101010000000011100100110101000010000011011102121121212222122211211122112222222111111122211111211211212121212222212111111111111111111111111111111", "positions_angstrom": [[6.782, 2.084, 7.721], [9.815, 9.64, 12.943], [2.41, 1.189, 8.518], [6.141, 0.869, 5.482], [10.294, 8.334, 12.177], [6.708, 7.78, 6.75], [5.41, 7.348, 12.43], [10.492, 2.049, 11.12], [10.158, 5.018, 9.994], [6.531, 8.51, 12.249], [2.513, 3.34, 12.561], [4.824, 8.987, 5.602], [7.979, 6.825, 7.168], [4.858, 2.062, 12.178], [5.113, 5.907, 10.083], [9.817, 8.205, 10.647], [10.348, 5.186, 8.403], [2.395, 0.422, 9.942], [8.529, 7.384, 10.095], [9.706, 1.882, 8.124], [1.404, 1.306, 10.855], [6.771, 5.648, 17.97], [8.773, 5.791, 10.388], [5.014, 4.557, 7.918], [5.176, 0.713, 11.297], [10.426, 5.354, 6.788], [1.465, 5.712, 6.336], [1.719, 6.411, 12.049], [2.046, 9.379, 9.593], [2.702, 5.34, 8.614], [0.804, 5.68, 10.934], [10.083, 3.88, 6.231], [10.197, 3.452, 10.366], [9.359, 0.531, 8.958], [7.016, 2.098, 6.108], [4.957, 0.007, 6.21], [5.346, 5.989, 5.66], [6.513, 0.741, 8.578], [1.21, 9.049, 8.242], [5.143, 7.518, 6.27], [9.977, 2.309, 6.577], [7.271, 8.05, 10.858], [9.583, 7.151, 13.1], [1.358, 7.97, 12.236], [9.336, 6.486, 6.292], [7.905, 10.429, 8.597], [3.77, 0.268, 10.712], [2.366, 6.455, 7.487], [0.948, 1.643, 6.242], [5.852, 9.984, 12.068], [6.115, 1.171, 10.069], [7.331, 5.355, 7.357], [10.662, 8.551, 15.166], [8.602, 1.874, 5.768], [3.827, 3.631, 10.234], [1.222, 7.476, 8.032], [6.362, 3.542, 5.708], [3.753, 7.246, 7.133], [2.174, 0.802, 6.922], [4.771, 6.113, 11.67], [5.979, 4.816, 6.638], [10.334, 9.829, 8.517], [5.356, 10.391, 7.807], [4.13, 4.898, 9.235], [1.809, 9.721, 6.894], [3.203, 6.371, 11.529], [3.952, 3.39, 11.847], [3.577, 0.885, 6.102], [9.405, 0.99, 10.524], [4.893, 4.634, 12.418], [8.805, 5.978, 13.962], [8.545, 7.534, 8.488], [8.142, 5.926, 23.652], [6.827, 10.747, 18.092], [2.89, 7.045, 23.949], [4.574, 6.677, 19.88], [4.632, 1.419, 20.062], [9.892, 1.794, 23.95], [10.837, 10.255, 20.846], [8.14, 8.452, 23.46], [1.431, 3.209, 15.128], [4.64, 4.462, 25.049], [4.632, 3.205, 23.466], [6.39, 8.418, 25.412], [2.89, 1.797, 23.95], [3.199, 4.11, 20.618], [6.392, 7.044, 23.944], [4.639, 9.711, 25.047], [2.893, 5.611, 25.479], [1.936, 1.593, 19.678], [6.076, 8.143, 17.326], [1.137, 8.452, 23.463], [8.072, 8.485, 21.294], [9.854, 1.066, 19.768], [4.578, 2.903, 21.368], [6.393, 5.61, 25.472], [1.138, 3.203, 23.468], [6.201, 9.603, 21.419], [7.93, 7.294, 17.465], [6.391, 1.794, 23.949], [9.891, 3.167, 25.42], [2.888, 8.419, 25.418], [6.39, 10.858, 25.475], [2.891, 10.86, 25.476], [4.64, 0.68, 23.657], [8.14, 3.202, 23.465], [6.372, 4.396, 15.594], [10.225, 4.97, 19.0], [8.033, 3.315, 21.335], [1.305, 3.105, 21.177], [4.582, 8.388, 21.109], [10.511, 3.025, 19.48], [1.859, 9.784, 18.359], [1.14, 9.707, 25.048], [8.141, 9.707, 25.046], [9.891, 10.857, 25.477], [1.613, 5.584, 13.447], [9.404, 0.746, 17.731], [6.448, 7.115, 21.75], [6.497, 0.597, 20.108], [9.852, 7.63, 21.764], [8.141, 0.677, 23.658], [2.563, 5.932, 20.041], [6.499, 5.923, 20.051], [9.89, 8.416, 25.415], [1.151, 8.6, 21.338], [8.0, 2.058, 19.827], [8.142, 4.46, 25.045], [6.469, 1.898, 21.835], [9.89, 5.61, 25.474], [8.405, 9.057, 16.518], [1.141, 4.459, 25.052], [2.857, 2.014, 21.967], [6.39, 3.17, 25.417], [4.735, 9.441, 19.171], [1.141, 0.676, 23.657], [1.143, 5.924, 23.659], [2.889, 3.169, 25.422], [9.893, 7.043, 23.946], [4.632, 8.454, 23.463], [9.889, 2.211, 21.755], [4.64, 5.928, 23.658], [6.133, 10.426, 15.799], [1.429, 7.586, 19.666], [8.465, 4.987, 20.294], [9.834, 4.695, 14.173], [8.75, 0.233, 14.913], [6.042, 3.122, 18.281], [7.971, 0.53, 16.665], [3.992, 0.676, 17.641], [1.385, 7.594, 17.297], [8.511, 6.872, 15.313], [1.647, 5.341, 18.359], [7.104, 3.92, 17.177], [3.012, 9.709, 20.903], [5.057, 9.62, 17.048], [10.48, 2.461, 12.706], [8.389, 10.147, 20.27], [3.054, 10.748, 19.199], [8.877, 4.134, 17.556], [7.436, 8.585, 13.559], [7.566, 5.408, 13.169], [7.652, 2.246, 16.186], [6.134, 4.291, 21.13], [2.886, 7.23, 21.811], [0.946, 3.818, 13.642], [9.754, 6.72, 17.973], [0.827, 5.053, 20.855], [7.668, 7.576, 19.511], [6.935, 3.4, 13.692], [3.764, 8.889, 16.183], [9.054, 8.896, 14.638]]}, "run_times": ["melt and quench of 2 cells with the learned potential PET-MAD, 64 runs (172 atoms): 2,232 to 5,396 s each on 4 vCPUs (AMD EPYC, Intel Xeon).", "r²SCAN relaxation, 128 runs (172 atoms): 120 to 1,000 s each on 16 vCPUs (AMD EPYC, Intel Xeon).", "HSE06 single point, 4 runs (172 atoms): 479 to 562 s each on 16 vCPUs (AMD EPYC)."]}